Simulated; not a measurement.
{"material": "Ti₅Si₃ on GaP(001)", "family": "semiconductors under one contact", "design": {"semiconductor": "GaP", "face": "(001)", "contact": "Ti5Si3"}, "name": "Ti₅Si₃ on GaP(001)", "semiconductor": "GaP", "semiconductor_face": "(001)", "contact": "Ti5Si3", "contact_structure": "Mn₅Si₃ type", "contact_space_group": "P6_3/mcm", "spin": "none, so any magnetic order is left out", "terminating_element": null, "segregated_element": null, "method": "Periodic cells of alternating semiconductor and contact, each with two interfaces and its own orientation of the contact, which takes the strain. The learned potential PET-MAD chose each cell's endings and arrangement. Our DFT code then relaxed all but the semiconductor's middle in r²SCAN (PAW, 480 eV). A barrier joins r²SCAN's Fermi level to the bulk's HSE06 band edges through the electrostatic potential in that middle, with spin–orbit coupling in the valence edge. It and the interface energy are means of the cell's two interfaces. The interface energy is against the bulk semiconductor and the strained contact, whose strain energy is the learned potential's, at the chemical potentials given, and against the pure element for any added atoms. A relaxation has settled once its forces are under 0.12 eV/Å and the next step promises under 0.03 eV, or once they are under 0.35 eV/Å and two steps have gained under 0.03 eV.", "check_against_measurements": {"summary": "The calculated electron barriers were compared with 84 published values, for cleanly laid metals and a few silicides on 16 semiconductors, and their difference between two semiconductors under one contact was 0.42 eV off (root mean square), or 0.38 eV without two partly finished cases. Diamond, SiC, GaN and ZnO were then set aside, as their barriers had been 0.6 to 1.2 eV off in separate checks of changing the contact, and on the other eleven it was 0.30 eV off, against 0.58 eV for predicting none, with barriers that were 0.16 eV too low on average, and nearly 0.4 eV on ZnS, ZnTe and CdTe. The difference between two contacts on one III–V crystal was worse than predicting none, and so was that between two nitrides or other such compounds on Si or Ge. On Ge, counting a later comparison, six of the seven contacts that were calculated under 0.35 eV measure 0.49 to 0.60. The ordered alloys, InAs, GaSb, AlSb, AlP, BP, BAs, BeTe, CdSe, the polar faces of CdS, compound contacts on any of these but Si and Ge, hole barriers, interface energies and the effect of changing the face are unchecked.", "properties": {"electron barrier": {"bar": "missed, with an error in a change of 0.42 eV, against a bar of 0.40 and 1.50 for predicting no change, once two partly finished cases are counted", "least_change_taken_as_resolved": "0.45 eV"}}, "failed": {"a barrier's change between two contacts on one III–V crystal": "an error in a change of 0.22 eV, against a bar of 0.40 and 0.17 for predicting no change", "a barrier's change between two nitrides or other such compounds on Si or Ge": "an error in a change of 0.36 eV, against a bar of 0.40 and 0.26 for predicting no change"}}, "notes": ["every interface is clean and at 0 K; the search lets the outer 3 to 4 Å of each crystal mix, which for a reactive metal can take up most or all of the contact, as that may be only 11 Å thick", "the search is short and can miss the lowest arrangement, and the barriers have no image lowering or band bending", "the k-mesh is shifted to leave out the zone's centre, so states at a band's very edge aren't sampled; a negative barrier means that the Fermi level lies in the band, and its size is rough", "VASP supplied the band edges' small steps from the k-mesh to the true extrema, and the spin–orbit shift"], "caution": "Some of these results are doubtful; see the notes after them.", "electron_barrier_eV": 1.22, "hole_barrier_eV": 1.01, "hse06_band_gap_eV": 2.23, "interface_energy_J_per_m2": 0.26, "values_are": "means over the cells", "cells_without_a_result": 0, "barrier_standard_error_eV": 0.08, "barrier_standard_error_is": "from the 0.14 eV by which such a contact's cells usually scatter", "chemical_potentials_against_the_elements_eV": {"Ga": -0.53, "P": -0.53, "Ti": -0.65, "Si": -1.08}, "cells": [{"contact_face": "(10-10)", "contact_strains_percent": [3.5, 0.5], "area_angstrom2": 118.8, "formula": "Ga64P73Si42Ti91", "electron_barrier_eV": 1.34, "hole_barrier_eV": 0.9, "interface_energy_J_per_m2": 0.37, "k_mesh": [4, 2, 1], "largest_force_eV_per_angstrom": 0.093, "relaxation_settled": true, "thickest_mixed_layer_angstrom": 1.7, "contact_atoms": 133, "contact_atoms_over_3.6_angstrom_from_the_semiconductors": 95, "structure_from_the_learned_potential": {"lattice_angstrom": [[7.707, 0.0, 0.0], [0.0, 15.415, 0.0], [3.482, 4.587, 40.9]], "species": ["Ti", "Ti", "Si", "Ti", "Ti", "Ti", "Ti", "Si", "Si", "Si", "Si", "Si", "Ti", "Ti", "Ti", "Ti", "Ti", "Ti", "Ti", "Ti", "Ti", "P", "P", "Ti", "Ti", "Ti", "P", "P", "P", "P", "P", "P", "P", "Ga", "Ga", "Ga", "Ga", "P", "Ga", "Ga", "Ga", "Ga", "P", "P", "P", "P", "P", "P", "P", "Ga", "Ga", "Ga", "Ga", "Ga", "Ga", "Ga", "Ga", "P", "P", "P", "P", "P", "P", "P", "P", "Ga", "Ga", "Ga", "Ga", "Ga", "Ga", "Ga", "Ga", "P", "P", "P", "P", "P", "P", "P", "P", "Ga", "Ga", "Ga", "Ga", "Ga", "Ga", "Ga", "Ga", "P", "P", "P", "P", "P", "P", "P", "P", "Ga", "Ga", "Ga", "Ga", "Ga", "Ga", "Ga", "Ga", "P", "P", "P", "P", "P", "P", "P", "P", "Ga", "Ga", "Ga", "Ga", "Ga", "Ga", "Ga", "Ga", "P", "P", "P", "P", "P", "P", "P", "P", "Ga", "Ga", "Ga", "Ga", "Ga", "Ga", "Ga", "Ga", "P", "P", "P", "P", "P", "P", "P", "P", "Ga", "Ga", "Ga", "Ga", "Ga", "Ga", "Ga", "Ti", "Ga", "P", "P", "P", "P", "P", "P", "P", "Ti", "Ti", "P", "Ti", "Ti", "Ti", "Ti", "Ti", "Ti", "Ti", "Ti", "Ti", "Ti", "Si", "Si", "Si", "Si", "Ti", "Ti", "Si", "Ti", "Si", "Ti", "Ti", "Ti", "Ti", "Ti", "Ti", "Ti", "Ti", "Ti", "Ti", "Ti", "Ti", "Ti", "Ti", "Ti", "Si", "Si", "Si", "Si", "Si", "Si", "Si", "Si", "Si", "Si", "Si", "Si", "Ti", "Ti", "Ti", "Ti", "Ti", "Ti", "Ti", "Ti", "Ti", "Ti", "Ti", "Ti", "Si", "Si", "Si", "Si", "Si", "Si", "Ti", "Ti", "Ti", "Ti", "Ti", "Ti", "Ti", "Ti", "Ti", "Ti", "Ti", "Ti", "Ti", "Ti", "Ti", "Ti", "Ti", "Ti", "Si", "Si", "Si", "Si", "Si", "Si", "Si", "Si", "Si", "Si", "Si", "Si", "Ti", "Ti", "Ti", "Ti", "Ti", "Ti", "Ti", "Ti", "Ti", "Ti", "Ti", "Ti"], "cartesian_positions_angstrom": [[3.294, 7.7, -13.513], [7.443, -0.006, -13.511], [2.445, 15.409, -13.438], [3.407, 2.585, -13.413], [3.409, 12.816, -13.412], [7.305, 5.131, -13.427], [7.306, 10.275, -13.426], [0.677, 12.769, -13.405], [0.675, 2.64, -13.406], [0.555, 7.706, -13.466], [2.345, 10.285, -13.367], [2.344, 5.118, -13.367], [6.12, 7.703, -12.0], [4.47, 15.413, -11.834], [6.306, 2.559, -11.845], [6.308, 12.854, -11.846], [4.191, 10.142, -11.43], [4.191, 5.267, -11.428], [1.555, 1.299, -11.345], [1.557, 14.109, -11.341], [1.445, 11.465, -11.153], [6.912, 15.414, -11.207], [3.649, 7.704, -11.142], [1.443, 3.944, -11.149], [1.338, 6.45, -11.345], [1.337, 8.955, -11.34], [3.857, 2.73, -10.982], [3.86, 12.68, -10.978], [6.725, 10.037, -11.006], [6.724, 5.369, -11.007], [3.064, 15.413, -9.856], [7.714, 2.49, -9.838], [0.007, 12.919, -9.838], [2.65, 9.795, -9.063], [2.645, 5.623, -9.065], [5.317, 9.704, -8.867], [5.315, 5.708, -8.868], [2.086, 7.709, -7.784], [5.607, 13.374, -8.909], [1.886, 1.758, -8.576], [5.613, 2.03, -8.903], [1.885, 13.655, -8.576], [5.837, 7.708, -7.659], [2.065, 3.849, -7.51], [2.068, 11.567, -7.508], [5.593, -0.005, -7.632], [5.777, 11.533, -7.451], [5.773, 3.879, -7.452], [1.694, -0.001, -7.108], [3.898, 11.56, -6.069], [3.788, 0.001, -6.073], [3.895, 3.856, -6.069], [3.912, 7.708, -6.207], [0.063, 11.553, -6.167], [-0.301, -0.0, -6.034], [0.061, 3.862, -6.168], [0.103, 7.708, -6.276], [3.854, 13.488, -4.769], [3.854, 1.927, -4.769], [3.854, 5.781, -4.769], [3.854, 9.634, -4.769], [0.0, 13.488, -4.769], [0.0, 1.927, -4.769], [0.0, 5.781, -4.769], [0.0, 9.634, -4.769], [5.781, 9.634, -3.406], [5.781, 13.488, -3.406], [5.781, 1.927, -3.406], [5.781, 5.781, -3.406], [1.927, 9.634, -3.406], [1.927, 13.488, -3.406], [1.927, 1.927, -3.406], [1.927, 5.781, -3.406], [5.781, 11.561, -2.044], [5.781, 0.0, -2.044], [5.781, 3.854, -2.044], [5.781, 7.708, -2.044], [1.927, 11.561, -2.044], [1.927, 0.0, -2.044], [1.927, 3.854, -2.044], [1.927, 7.708, -2.044], [0.0, 7.708, -0.681], [0.0, 11.561, -0.681], [0.0, 0.0, -0.681], [0.0, 3.854, -0.681], [3.854, 7.708, -0.681], [3.854, 11.561, -0.681], [3.854, 0.0, -0.681], [3.854, 3.854, -0.681], [0.0, 9.634, 0.681], [0.0, 13.488, 0.681], [0.0, 1.927, 0.681], [0.0, 5.781, 0.681], [3.854, 9.634, 0.681], [3.854, 13.488, 0.681], [3.854, 1.927, 0.681], [3.854, 5.781, 0.681], [1.927, 5.781, 2.044], [1.927, 9.634, 2.044], [1.927, 13.488, 2.044], [1.927, 1.927, 2.044], [5.781, 5.781, 2.044], [5.781, 9.634, 2.044], [5.781, 13.488, 2.044], [5.781, 1.927, 2.044], [1.927, 7.708, 3.406], [1.927, 11.561, 3.406], [1.927, 0.0, 3.406], [1.927, 3.854, 3.406], [5.781, 7.708, 3.406], [5.781, 11.561, 3.406], [5.781, 0.0, 3.406], [5.781, 3.854, 3.406], [3.854, 3.854, 4.769], [3.854, 7.708, 4.769], [3.854, 11.561, 4.769], [3.854, 0.0, 4.769], [7.708, 3.854, 4.769], [7.708, 7.708, 4.769], [7.708, 11.561, 4.769], [7.708, 0.0, 4.769], [3.789, 5.768, 6.143], [3.815, 9.636, 6.146], [3.831, 13.483, 6.099], [3.908, 1.936, 6.147], [7.69, 5.786, 6.104], [7.715, 9.637, 6.202], [7.711, 13.476, 6.09], [7.797, 1.934, 6.138], [5.781, 13.508, 7.402], [5.762, 5.756, 7.427], [1.903, 13.387, 7.454], [5.87, 1.994, 7.473], [5.724, 9.649, 7.51], [1.844, 5.762, 7.533], [2.014, 1.952, 7.553], [1.95, 9.62, 7.615], [5.828, 0.02, 8.731], [1.958, 15.298, 8.784], [5.633, 7.65, 8.797], [5.65, 11.656, 8.802], [5.832, 3.882, 8.85], [1.912, 7.65, 9.008], [1.957, 11.598, 9.007], [1.872, 3.884, 8.998], [7.58, 11.564, 10.102], [7.543, 7.803, 10.12], [3.968, 14.965, 10.15], [3.908, 4.356, 10.191], [3.85, 7.142, 10.352], [3.879, 12.233, 10.355], [7.574, 4.094, 10.467], [1.408, 0.949, 10.796], [6.749, 15.011, 10.833], [3.496, 2.044, 11.163], [6.876, 9.698, 11.312], [7.302, 2.012, 12.28], [7.398, 12.501, 12.329], [7.395, 6.91, 12.365], [2.803, 9.713, 12.422], [2.532, 14.841, 12.479], [4.891, 13.586, 12.477], [4.898, 5.85, 12.497], [2.556, 4.641, 12.57], [4.939, 3.295, 12.646], [5.084, 8.429, 12.643], [5.087, 10.98, 12.648], [4.914, 0.731, 12.706], [2.236, 7.163, 13.101], [2.228, 12.25, 13.083], [0.153, 4.529, 13.084], [0.138, 14.909, 13.13], [2.073, 2.078, 13.297], [0.42, 9.694, 13.387], [5.864, 4.608, 14.732], [4.19, 12.327, 14.728], [4.201, 7.122, 14.745], [5.844, 14.813, 14.743], [6.848, 2.011, 14.76], [6.899, 12.275, 14.752], [5.936, 9.713, 14.774], [6.906, 7.16, 14.774], [4.154, 2.038, 14.81], [3.157, 14.862, 14.81], [3.254, 9.716, 14.83], [3.191, 4.596, 14.859], [2.111, 7.172, 16.289], [2.103, 12.268, 16.273], [2.102, 2.019, 16.363], [0.237, 4.574, 16.304], [0.245, 9.716, 16.376], [0.222, 14.865, 16.308], [5.033, 5.869, 16.91], [5.031, 11.007, 16.891], [5.022, 0.725, 16.897], [5.035, 8.435, 16.903], [5.021, 13.572, 16.904], [5.032, 3.308, 16.916], [7.365, 7.139, 17.261], [7.36, 12.296, 17.245], [7.347, 2.012, 17.253], [2.691, 4.597, 17.304], [2.708, 9.722, 17.288], [2.686, 14.852, 17.276], [6.559, 4.587, 18.627], [6.545, 9.723, 18.638], [6.55, 14.864, 18.62], [3.49, 7.158, 18.622], [3.484, 12.285, 18.61], [3.497, 2.014, 18.637], [1.166, 8.439, 18.994], [1.162, 13.575, 18.989], [1.163, 3.297, 18.995], [1.167, 5.871, 19.007], [1.165, 11.006, 18.99], [1.164, 0.731, 18.99], [5.953, 7.151, 19.555], [5.95, 12.29, 19.54], [5.954, 2.014, 19.558], [4.103, 4.587, 19.574], [4.098, 9.725, 19.576], [4.095, 14.856, 19.564], [0.303, 7.157, 21.125], [0.299, 12.292, 21.114], [0.305, 2.013, 21.124], [2.027, 4.58, 21.128], [2.021, 9.72, 21.125], [2.021, 14.861, 21.121], [7.019, 4.582, 21.129], [7.014, 9.72, 21.132], [7.012, 14.859, 21.124], [3.02, 7.152, 21.125], [3.015, 12.289, 21.112], [3.02, 2.01, 21.13], [5.948, 7.152, 22.696], [5.927, 12.288, 22.661], [5.95, 2.01, 22.697], [4.099, 4.58, 22.682], [4.081, 9.718, 22.7], [4.08, 14.857, 22.698], [1.158, 5.87, 23.254], [1.154, 11.007, 23.246], [1.156, 0.73, 23.253], [1.156, 8.437, 23.256], [1.155, 13.576, 23.247], [1.159, 3.296, 23.258], [3.487, 7.145, 23.622], [3.482, 12.288, 23.603], [3.488, 2.015, 23.623], [6.549, 4.583, 23.629], [6.544, 9.732, 23.635], [6.544, 14.85, 23.631], [2.7, 4.585, 24.947], [2.664, 9.717, 24.982], [2.664, 14.868, 24.982], [7.352, 7.164, 24.997], [7.314, 12.291, 24.942], [7.352, 2.004, 24.998], [5.014, 8.445, 25.346], [4.993, 13.578, 25.353], [5.025, 3.29, 25.358], [5.026, 5.877, 25.359], [4.993, 11.004, 25.355], [5.015, 0.721, 25.347], [2.106, 7.147, 25.918], [2.05, 12.289, 25.854], [2.106, 2.017, 25.918], [0.265, 4.584, 25.917], [0.214, 9.742, 25.968], [0.213, 14.841, 25.966]]}, "structure_relaxed_in_r2scan": {"lattice_angstrom": [[7.707, 0.0, 0.0], [0.0, 15.415, 0.0], [3.484, 4.586, 40.891]], "species": ["Ti", "Ti", "Si", "Ti", "Ti", "Ti", "Ti", "Si", "Si", "Si", "Si", "Si", "Ti", "Ti", "Ti", "Ti", "Ti", "Ti", "Ti", "Ti", "Ti", "P", "P", "Ti", "Ti", "Ti", "P", "P", "P", "P", "P", "P", "P", "Ga", "Ga", "Ga", "Ga", "P", "Ga", "Ga", "Ga", "Ga", "P", "P", "P", "P", "P", "P", "P", "Ga", "Ga", "Ga", "Ga", "Ga", "Ga", "Ga", "Ga", "P", "P", "P", "P", "P", "P", "P", "P", "Ga", "Ga", "Ga", "Ga", "Ga", "Ga", "Ga", "Ga", "P", "P", "P", "P", "P", "P", "P", "P", "Ga", "Ga", "Ga", "Ga", "Ga", "Ga", "Ga", "Ga", "P", "P", "P", "P", "P", "P", "P", "P", "Ga", "Ga", "Ga", "Ga", "Ga", "Ga", "Ga", "Ga", "P", "P", "P", "P", "P", "P", "P", "P", "Ga", "Ga", "Ga", "Ga", "Ga", "Ga", "Ga", "Ga", "P", "P", "P", "P", "P", "P", "P", "P", "Ga", "Ga", "Ga", "Ga", "Ga", "Ga", "Ga", "Ga", "P", "P", "P", "P", "P", "P", "P", "P", "Ga", "Ga", "Ga", "Ga", "Ga", "Ga", "Ga", "Ti", "Ga", "P", "P", "P", "P", "P", "P", "P", "Ti", "Ti", "P", "Ti", "Ti", "Ti", "Ti", "Ti", "Ti", "Ti", "Ti", "Ti", "Ti", "Si", "Si", "Si", "Si", "Ti", "Ti", "Si", "Ti", "Si", "Ti", "Ti", "Ti", "Ti", "Ti", "Ti", "Ti", "Ti", "Ti", "Ti", "Ti", "Ti", "Ti", "Ti", "Ti", "Si", "Si", "Si", "Si", "Si", "Si", "Si", "Si", "Si", "Si", "Si", "Si", "Ti", "Ti", "Ti", "Ti", "Ti", "Ti", "Ti", "Ti", "Ti", "Ti", "Ti", "Ti", "Si", "Si", "Si", "Si", "Si", "Si", "Ti", "Ti", "Ti", "Ti", "Ti", "Ti", "Ti", "Ti", "Ti", "Ti", "Ti", "Ti", "Ti", "Ti", "Ti", "Ti", "Ti", "Ti", "Si", "Si", "Si", "Si", "Si", "Si", "Si", "Si", "Si", "Si", "Si", "Si", "Ti", "Ti", "Ti", "Ti", "Ti", "Ti", "Ti", "Ti", "Ti", "Ti", "Ti", "Ti"], "cartesian_positions_angstrom": [[3.267, 7.704, -13.494], [7.444, -0.002, -13.482], [2.437, 15.412, -13.429], [3.401, 2.578, -13.399], [3.403, 12.83, -13.4], [7.314, 5.153, -13.392], [7.314, 10.259, -13.393], [0.657, 12.78, -13.398], [0.657, 2.632, -13.398], [0.572, 7.706, -13.441], [2.346, 10.289, -13.359], [2.347, 5.119, -13.359], [6.068, 7.706, -12.077], [4.513, 15.411, -11.878], [6.281, 2.572, -11.825], [6.281, 12.839, -11.824], [4.202, 10.129, -11.434], [4.202, 5.282, -11.434], [1.546, 1.298, -11.319], [1.546, 14.113, -11.32], [1.436, 11.456, -11.168], [6.919, 15.412, -11.179], [3.647, 7.706, -11.13], [1.436, 3.955, -11.165], [1.332, 6.449, -11.305], [1.332, 8.963, -11.303], [3.817, 2.752, -10.977], [3.817, 12.66, -10.978], [6.712, 10.048, -10.991], [6.713, 5.363, -10.991], [3.088, 15.413, -9.848], [7.742, 2.525, -9.791], [0.036, 12.886, -9.79], [2.638, 9.806, -9.07], [2.638, 5.609, -9.07], [5.303, 9.698, -8.883], [5.302, 5.716, -8.883], [2.056, 7.707, -7.798], [5.58, 13.38, -8.964], [1.904, 1.76, -8.565], [5.579, 2.033, -8.964], [1.904, 13.654, -8.564], [5.829, 7.707, -7.657], [2.063, 3.853, -7.503], [2.065, 11.561, -7.502], [5.618, -0.0, -7.646], [5.772, 11.542, -7.471], [5.771, 3.872, -7.471], [1.728, -0.0, -7.096], [3.901, 11.564, -6.075], [3.824, -0.0, -6.081], [3.899, 3.851, -6.075], [3.901, 7.707, -6.222], [0.054, 11.553, -6.175], [-0.291, 0.0, -6.044], [0.053, 3.861, -6.176], [0.096, 7.707, -6.281], [3.854, 13.488, -4.769], [3.854, 1.927, -4.769], [3.854, 5.781, -4.769], [3.854, 9.634, -4.769], [0.0, 13.488, -4.769], [0.0, 1.927, -4.769], [0.0, 5.781, -4.769], [0.0, 9.634, -4.769], [5.781, 9.634, -3.406], [5.781, 13.488, -3.406], [5.781, 1.927, -3.406], [5.781, 5.781, -3.406], [1.927, 9.634, -3.406], [1.927, 13.488, -3.406], [1.927, 1.927, -3.406], [1.927, 5.781, -3.406], [5.781, 11.561, -2.044], [5.781, 0.0, -2.044], [5.781, 3.854, -2.044], [5.781, 7.708, -2.044], [1.927, 11.561, -2.044], [1.927, 0.0, -2.044], [1.927, 3.854, -2.044], [1.927, 7.708, -2.044], [0.0, 7.708, -0.681], [0.0, 11.561, -0.681], [0.0, 0.0, -0.681], [0.0, 3.854, -0.681], [3.854, 7.708, -0.681], [3.854, 11.561, -0.681], [3.854, 0.0, -0.681], [3.854, 3.854, -0.681], [0.0, 9.634, 0.681], [0.0, 13.488, 0.681], [0.0, 1.927, 0.681], [0.0, 5.781, 0.681], [3.854, 9.634, 0.681], [3.854, 13.488, 0.681], [3.854, 1.927, 0.681], [3.854, 5.781, 0.681], [1.927, 5.781, 2.044], [1.927, 9.634, 2.044], [1.927, 13.488, 2.044], [1.927, 1.927, 2.044], [5.781, 5.781, 2.044], [5.781, 9.634, 2.044], [5.781, 13.488, 2.044], [5.781, 1.927, 2.044], [1.927, 7.708, 3.406], [1.927, 11.561, 3.406], [1.927, 0.0, 3.406], [1.927, 3.854, 3.406], [5.781, 7.708, 3.406], [5.781, 11.561, 3.406], [5.781, 0.0, 3.406], [5.781, 3.854, 3.406], [3.854, 3.854, 4.769], [3.854, 7.708, 4.769], [3.854, 11.561, 4.769], [3.854, 0.0, 4.769], [7.708, 3.854, 4.769], [7.708, 7.708, 4.769], [7.708, 11.561, 4.769], [7.708, 0.0, 4.769], [3.793, 5.769, 6.142], [3.826, 9.636, 6.15], [3.82, 13.485, 6.104], [3.902, 1.932, 6.15], [7.689, 5.785, 6.102], [7.722, 9.638, 6.193], [7.698, 13.479, 6.093], [7.788, 1.932, 6.138], [5.766, 13.501, 7.414], [5.763, 5.76, 7.43], [1.887, 13.379, 7.46], [5.867, 1.99, 7.475], [5.742, 9.646, 7.518], [1.841, 5.768, 7.532], [2.001, 1.948, 7.566], [1.954, 9.612, 7.614], [5.796, 0.018, 8.743], [1.925, 15.29, 8.794], [5.65, 7.651, 8.797], [5.648, 11.651, 8.814], [5.839, 3.879, 8.846], [1.924, 7.649, 9.006], [1.951, 11.586, 9.005], [1.874, 3.888, 8.993], [7.585, 11.581, 10.142], [7.558, 7.768, 10.154], [3.952, 14.953, 10.143], [3.922, 4.371, 10.182], [3.863, 7.108, 10.356], [3.857, 12.23, 10.372], [7.581, 4.076, 10.502], [1.416, 0.94, 10.843], [6.747, 14.977, 10.847], [3.514, 2.061, 11.18], [6.753, 9.688, 11.254], [7.317, 1.982, 12.312], [7.373, 12.56, 12.309], [7.39, 6.873, 12.357], [2.757, 9.695, 12.416], [2.528, 14.823, 12.475], [4.867, 13.6, 12.478], [4.872, 5.848, 12.501], [2.554, 4.655, 12.582], [4.946, 3.298, 12.656], [5.071, 8.408, 12.644], [5.076, 10.994, 12.664], [4.906, 0.739, 12.716], [2.212, 7.165, 13.125], [2.216, 12.218, 13.094], [0.166, 4.512, 13.118], [0.146, 14.929, 13.157], [2.075, 2.102, 13.327], [0.365, 9.668, 13.309], [5.872, 4.624, 14.735], [4.182, 12.347, 14.728], [4.192, 7.12, 14.75], [5.851, 14.793, 14.744], [6.858, 2.01, 14.772], [6.884, 12.254, 14.722], [5.951, 9.712, 14.763], [6.887, 7.189, 14.761], [4.16, 2.047, 14.82], [3.179, 14.885, 14.8], [3.259, 9.734, 14.808], [3.215, 4.589, 14.863], [2.122, 7.173, 16.312], [2.116, 12.28, 16.292], [2.108, 2.022, 16.366], [0.243, 4.576, 16.301], [0.265, 9.722, 16.336], [0.225, 14.877, 16.309], [5.033, 5.873, 16.916], [5.036, 11.007, 16.873], [5.033, 0.725, 16.894], [5.038, 8.436, 16.89], [5.024, 13.576, 16.898], [5.036, 3.312, 16.916], [7.372, 7.146, 17.253], [7.366, 12.3, 17.234], [7.356, 2.019, 17.257], [2.696, 4.598, 17.308], [2.708, 9.725, 17.271], [2.691, 14.854, 17.275], [6.561, 4.589, 18.629], [6.543, 9.723, 18.63], [6.552, 14.862, 18.623], [3.502, 7.159, 18.629], [3.501, 12.283, 18.614], [3.509, 2.015, 18.642], [1.172, 8.44, 18.99], [1.17, 13.573, 18.984], [1.169, 3.299, 18.998], [1.172, 5.874, 18.999], [1.171, 11.009, 18.98], [1.168, 0.73, 18.992], [5.965, 7.156, 19.545], [5.964, 12.289, 19.534], [5.967, 2.017, 19.55], [4.104, 4.587, 19.571], [4.093, 9.725, 19.555], [4.096, 14.859, 19.557], [0.302, 7.157, 21.127], [0.303, 12.29, 21.117], [0.302, 2.013, 21.128], [2.035, 4.585, 21.13], [2.033, 9.726, 21.123], [2.035, 14.858, 21.122], [7.045, 4.585, 21.127], [7.037, 9.725, 21.128], [7.037, 14.858, 21.124], [3.008, 7.158, 21.127], [3.003, 12.29, 21.109], [3.005, 2.012, 21.133], [5.96, 7.149, 22.708], [5.948, 12.291, 22.678], [5.957, 2.018, 22.707], [4.091, 4.584, 22.696], [4.082, 9.726, 22.706], [4.083, 14.856, 22.705], [1.159, 5.873, 23.262], [1.161, 11.006, 23.257], [1.165, 0.729, 23.259], [1.165, 8.44, 23.26], [1.16, 13.576, 23.255], [1.161, 3.296, 23.262], [3.497, 7.15, 23.623], [3.5, 12.29, 23.599], [3.497, 2.016, 23.626], [6.539, 4.583, 23.622], [6.548, 9.728, 23.633], [6.548, 14.854, 23.631], [2.694, 4.584, 24.957], [2.676, 9.717, 24.992], [2.675, 14.866, 24.992], [7.354, 7.167, 25.002], [7.332, 12.291, 24.96], [7.354, 2.0, 25.001], [5.021, 8.442, 25.358], [5.008, 13.575, 25.352], [5.025, 3.29, 25.361], [5.024, 5.877, 25.361], [5.008, 11.008, 25.354], [5.021, 0.725, 25.358], [2.098, 7.146, 25.918], [2.075, 12.291, 25.847], [2.097, 2.022, 25.919], [0.252, 4.583, 25.916], [0.212, 9.743, 25.961], [0.211, 14.838, 25.96]]}}, {"contact_face": "(10-11)", "contact_strains_percent": [3.5, -6.3], "area_angstrom2": 59.4, "formula": "Ga32P36Si21Ti41", "electron_barrier_eV": 1.14, "hole_barrier_eV": 1.09, "interface_energy_J_per_m2": 0.26, "rough_electron_barriers_at_the_semiconductors_upper_and_lower_faces_from_the_field_in_its_middle_eV": [1.29, 0.99], "k_mesh": [4, 4, 1], "largest_force_eV_per_angstrom": 0.039, "relaxation_settled": true, "thickest_mixed_layer_angstrom": 1.7, "contact_atoms": 62, "contact_atoms_over_3.6_angstrom_from_the_semiconductors": 38, "structure_from_the_learned_potential": {"lattice_angstrom": [[-7.707, 0.0, 0.0], [-3.854, -7.707, 0.0], [2.817, -0.572, 38.452]], "species": ["Ti", "Si", "Si", "Ti", "Ti", "Ti", "Si", "Ti", "Si", "Ti", "Si", "Ti", "Ti", "Ti", "P", "P", "P", "P", "Ti", "Ga", "Ga", "Ga", "Ga", "P", "P", "P", "P", "Ga", "Ga", "Ga", "Ga", "P", "P", "P", "P", "Ga", "Ga", "Ga", "Ga", "P", "P", "P", "P", "Ga", "Ga", "Ga", "Ga", "P", "P", "P", "P", "Ga", "Ga", "Ga", "Ga", "P", "P", "P", "P", "Ga", "Ga", "Ga", "Ga", "P", "P", "P", "P", "Ga", "Ga", "Ga", "Ga", "P", "P", "P", "P", "Ga", "Ga", "Ga", "Ti", "Ga", "P", "Ti", "P", "Ti", "P", "P", "Ti", "Ti", "Ti", "Si", "Ti", "Si", "Ti", "Si", "Ti", "Ti", "Si", "Ti", "Si", "Ti", "Ti", "Si", "Ti", "Ti", "Si", "Ti", "Si", "Ti", "Ti", "Si", "Ti", "Ti", "Si", "Ti", "Si", "Ti", "Ti", "Si", "Ti", "Ti", "Si", "Ti", "Si", "Ti", "Ti", "Si", "Ti", "Ti", "Si", "Ti"], "cartesian_positions_angstrom": [[-6.614, -2.688, -14.412], [-3.94, -2.748, -14.265], [-10.175, -6.052, -13.948], [-4.759, -0.375, -13.927], [-1.819, -1.585, -13.345], [-7.714, -5.292, -13.348], [-7.084, -0.883, -12.814], [-4.754, -6.588, -12.659], [-5.578, -4.141, -12.504], [-3.028, -4.261, -12.283], [-7.057, -7.422, -11.931], [-4.646, -1.901, -11.735], [-7.704, -3.159, -11.525], [-9.606, -6.894, -11.407], [-2.246, -2.429, -10.992], [-7.813, -5.392, -10.486], [-3.926, -5.686, -10.398], [-6.564, -1.355, -10.359], [-1.041, -0.375, -10.438], [-5.914, -5.649, -8.988], [-9.695, -5.729, -8.869], [-2.805, -1.978, -8.699], [-5.242, -1.908, -8.536], [-1.883, 0.012, -7.687], [-2.006, -3.843, -7.5], [-5.829, -3.885, -7.449], [-9.578, -7.619, -7.42], [-7.698, -0.0, -6.15], [-3.799, 0.035, -6.124], [-7.767, -3.847, -6.128], [-3.888, -3.894, -6.093], [-3.854, -5.781, -4.769], [-7.708, -5.781, -4.769], [-7.708, -1.927, -4.769], [-3.854, -1.927, -4.769], [-5.781, -1.927, -3.406], [-1.927, -1.927, -3.406], [-5.781, -5.781, -3.406], [-9.634, -5.781, -3.406], [-5.781, 0.0, -2.044], [-1.927, 0.0, -2.044], [-5.781, -3.854, -2.044], [-1.927, -3.854, -2.044], [-3.854, -3.854, -0.681], [-7.708, -3.854, -0.681], [-7.708, 0.0, -0.681], [-3.854, 0.0, -0.681], [-3.854, -1.927, 0.681], [-7.708, -1.927, 0.681], [-3.854, -5.781, 0.681], [-7.708, -5.781, 0.681], [-9.634, -5.781, 2.044], [-5.781, -5.781, 2.044], [-5.781, -1.927, 2.044], [-1.927, -1.927, 2.044], [-1.927, -3.854, 3.406], [-5.781, -3.854, 3.406], [-5.781, 0.0, 3.406], [-1.927, 0.0, 3.406], [-7.708, -7.708, 4.769], [-3.854, -7.708, 4.769], [-3.854, -3.854, 4.769], [-7.708, -3.854, 4.769], [-7.691, -5.767, 6.149], [-3.813, -5.794, 6.135], [-3.921, -1.919, 6.109], [-7.705, -1.938, 6.138], [-1.983, -1.937, 7.399], [-5.742, -5.747, 7.485], [-9.6, -5.746, 7.536], [-5.802, -1.9, 7.568], [-5.76, -7.719, 8.753], [-2.15, -3.808, 8.843], [-5.624, -3.884, 8.928], [-9.587, -7.654, 8.983], [-7.872, -3.149, 9.76], [-7.777, -0.521, 10.076], [-3.724, -0.735, 10.076], [-3.765, -3.632, 10.829], [-6.312, -4.331, 11.285], [-7.381, -6.487, 11.651], [-9.746, -7.319, 11.941], [-5.045, -2.002, 12.119], [-7.499, -2.032, 12.138], [-2.018, -2.751, 12.473], [-3.323, -5.374, 12.533], [-8.567, -4.72, 12.908], [-2.943, -0.714, 13.021], [-5.703, -5.744, 13.4], [-0.373, -0.14, 13.655], [-3.927, -3.429, 13.96], [-6.613, -3.512, 14.142], [-5.785, -1.089, 14.287], [-8.113, -6.8, 14.472], [-10.534, -6.028, 14.956], [-8.798, -2.415, 14.981], [-3.512, -1.594, 15.63], [-5.81, -7.262, 15.602], [-4.949, -4.919, 15.938], [-7.65, -4.964, 16.028], [-5.818, -2.574, 16.399], [-7.373, -0.568, 16.337], [-8.794, -7.523, 17.006], [-2.852, -3.868, 17.043], [-8.109, -3.136, 17.648], [-1.916, -1.096, 17.667], [-6.672, -6.468, 18.02], [-3.971, -6.456, 17.994], [-5.771, -4.122, 18.372], [-4.239, -2.074, 18.423], [-6.686, -1.336, 19.01], [-8.751, -5.38, 19.079], [-3.495, -4.652, 19.663], [-1.969, -2.605, 19.705], [-1.067, -0.261, 20.051], [-3.762, -0.259, 20.053], [-5.825, -5.626, 20.394], [-7.346, -3.579, 20.442], [-4.897, -2.848, 21.032], [-10.535, -6.901, 21.089], [-8.091, -6.148, 21.679], [-9.627, -4.107, 21.728], [-2.813, -1.755, 22.079], [-7.836, -1.784, 22.111], [-5.777, -7.13, 22.443], [-4.251, -5.101, 22.444], [-6.703, -4.358, 23.087], [-4.931, -0.7, 23.093], [-11.217, -7.656, 23.72], [-9.667, -5.661, 23.704]]}, "structure_relaxed_in_r2scan": {"lattice_angstrom": [[-7.707, 0.0, 0.0], [-3.854, -7.707, 0.0], [2.782, -0.494, 38.472]], "species": ["Ti", "Si", "Si", "Ti", "Ti", "Ti", "Si", "Ti", "Si", "Ti", "Si", "Ti", "Ti", "Ti", "P", "P", "P", "P", "Ti", "Ga", "Ga", "Ga", "Ga", "P", "P", "P", "P", "Ga", "Ga", "Ga", "Ga", "P", "P", "P", "P", "Ga", "Ga", "Ga", "Ga", "P", "P", "P", "P", "Ga", "Ga", "Ga", "Ga", "P", "P", "P", "P", "Ga", "Ga", "Ga", "Ga", "P", "P", "P", "P", "Ga", "Ga", "Ga", "Ga", "P", "P", "P", "P", "Ga", "Ga", "Ga", "Ga", "P", "P", "P", "P", "Ga", "Ga", "Ga", "Ti", "Ga", "P", "Ti", "P", "Ti", "P", "P", "Ti", "Ti", "Ti", "Si", "Ti", "Si", "Ti", "Si", "Ti", "Ti", "Si", "Ti", "Si", "Ti", "Ti", "Si", "Ti", "Ti", "Si", "Ti", "Si", "Ti", "Ti", "Si", "Ti", "Ti", "Si", "Ti", "Si", "Ti", "Ti", "Si", "Ti", "Ti", "Si", "Ti", "Si", "Ti", "Ti", "Si", "Ti", "Ti", "Si", "Ti"], "cartesian_positions_angstrom": [[-6.578, -2.718, -14.477], [-3.917, -2.82, -14.29], [-10.14, -6.108, -13.968], [-4.747, -0.446, -13.986], [-1.791, -1.668, -13.403], [-7.679, -5.355, -13.373], [-7.061, -0.924, -12.854], [-4.724, -6.616, -12.678], [-5.555, -4.167, -12.562], [-3.01, -4.309, -12.3], [-7.021, -7.515, -12.004], [-4.618, -1.948, -11.786], [-7.688, -3.188, -11.545], [-9.556, -6.929, -11.455], [-2.241, -2.491, -11.015], [-7.823, -5.383, -10.46], [-3.93, -5.736, -10.403], [-6.522, -1.386, -10.404], [-0.999, -0.432, -10.507], [-5.897, -5.647, -9.003], [-9.693, -5.713, -8.892], [-2.748, -1.954, -8.73], [-5.202, -1.895, -8.542], [-1.898, 0.042, -7.66], [-2.006, -3.83, -7.5], [-5.824, -3.868, -7.456], [-9.584, -7.606, -7.432], [-7.706, 0.004, -6.164], [-3.798, 0.038, -6.127], [-7.761, -3.845, -6.138], [-3.891, -3.893, -6.101], [-3.854, -5.781, -4.769], [-7.708, -5.781, -4.769], [-7.708, -1.927, -4.769], [-3.854, -1.927, -4.769], [-5.781, -1.927, -3.406], [-1.927, -1.927, -3.406], [-5.781, -5.781, -3.406], [-9.634, -5.781, -3.406], [-5.781, 0.0, -2.044], [-1.927, 0.0, -2.044], [-5.781, -3.854, -2.044], [-1.927, -3.854, -2.044], [-3.854, -3.854, -0.681], [-7.708, -3.854, -0.681], [-7.708, 0.0, -0.681], [-3.854, 0.0, -0.681], [-3.854, -1.927, 0.681], [-7.708, -1.927, 0.681], [-3.854, -5.781, 0.681], [-7.708, -5.781, 0.681], [-9.634, -5.781, 2.044], [-5.781, -5.781, 2.044], [-5.781, -1.927, 2.044], [-1.927, -1.927, 2.044], [-1.927, -3.854, 3.406], [-5.781, -3.854, 3.406], [-5.781, 0.0, 3.406], [-1.927, 0.0, 3.406], [-7.708, -7.708, 4.769], [-3.854, -7.708, 4.769], [-3.854, -3.854, 4.769], [-7.708, -3.854, 4.769], [-7.69, -5.768, 6.148], [-3.812, -5.792, 6.142], [-3.894, -1.92, 6.101], [-7.686, -1.938, 6.131], [-1.959, -1.954, 7.401], [-5.746, -5.744, 7.493], [-9.596, -5.744, 7.552], [-5.771, -1.923, 7.548], [-5.734, -7.735, 8.757], [-2.136, -3.805, 8.864], [-5.638, -3.876, 8.929], [-9.546, -7.684, 8.955], [-7.856, -3.172, 9.802], [-7.73, -0.506, 10.073], [-3.698, -0.719, 10.125], [-3.763, -3.671, 10.877], [-6.298, -4.266, 11.379], [-7.38, -6.454, 11.69], [-9.759, -7.331, 11.995], [-5.058, -1.984, 12.099], [-7.498, -2.007, 12.16], [-2.003, -2.771, 12.493], [-3.315, -5.36, 12.6], [-8.568, -4.737, 13.009], [-2.997, -0.728, 13.031], [-5.682, -5.77, 13.42], [-0.39, -0.153, 13.738], [-3.933, -3.414, 13.961], [-6.601, -3.551, 14.179], [-5.808, -1.123, 14.284], [-8.138, -6.844, 14.532], [-10.534, -6.024, 15.005], [-8.816, -2.439, 15.014], [-3.525, -1.576, 15.627], [-5.827, -7.256, 15.639], [-4.963, -4.906, 15.935], [-7.648, -4.981, 16.053], [-5.828, -2.571, 16.418], [-7.392, -0.572, 16.335], [-8.806, -7.545, 17.05], [-2.883, -3.858, 17.042], [-8.135, -3.133, 17.646], [-1.944, -1.102, 17.682], [-6.693, -6.474, 18.043], [-4.013, -6.46, 18.008], [-5.796, -4.131, 18.375], [-4.273, -2.081, 18.438], [-6.718, -1.346, 19.018], [-8.769, -5.364, 19.07], [-3.504, -4.646, 19.662], [-1.981, -2.607, 19.702], [-1.087, -0.264, 20.061], [-3.774, -0.252, 20.044], [-5.831, -5.621, 20.394], [-7.357, -3.584, 20.45], [-4.913, -2.845, 21.038], [-10.562, -6.885, 21.079], [-8.116, -6.123, 21.658], [-9.654, -4.088, 21.725], [-2.832, -1.726, 22.048], [-7.864, -1.781, 22.115], [-5.796, -7.108, 22.434], [-4.275, -5.09, 22.442], [-6.727, -4.357, 23.072], [-4.934, -0.658, 23.076], [-11.223, -7.65, 23.73], [-9.672, -5.649, 23.694]]}}, {"contact_face": "(11-21)", "contact_strains_percent": [-3.6, -5.5], "area_angstrom2": 74.3, "formula": "Ga45P51Si24Ti50", "electron_barrier_eV": 1.19, "hole_barrier_eV": 1.05, "interface_energy_J_per_m2": 0.16, "rough_electron_barriers_at_the_semiconductors_upper_and_lower_faces_from_the_field_in_its_middle_eV": [1.3, 1.08], "k_mesh": [4, 4, 1], "largest_force_eV_per_angstrom": 0.069, "relaxation_settled": true, "thickest_mixed_layer_angstrom": 1.6, "contact_atoms": 74, "contact_atoms_over_3.6_angstrom_from_the_semiconductors": 38, "structure_from_the_learned_potential": {"lattice_angstrom": [[3.854, 7.707, 0.0], [-7.707, 3.854, 0.0], [-0.294, 0.63, 40.035]], "species": ["Ti", "Si", "Si", "Si", "Ti", "Ti", "Si", "Si", "Si", "Ti", "Ti", "Ti", "Ti", "Ti", "Ti", "P", "Ti", "Ti", "P", "P", "P", "P", "Ti", "P", "Ga", "Ga", "Ga", "Ga", "Ga", "P", "P", "P", "P", "P", "Ga", "Ga", "Ga", "Ga", "Ga", "P", "P", "P", "P", "P", "Ga", "Ga", "Ga", "Ga", "Ga", "P", "P", "P", "P", "P", "Ga", "Ga", "Ga", "Ga", "Ga", "P", "P", "P", "P", "P", "Ga", "Ga", "Ga", "Ga", "Ga", "P", "P", "P", "P", "P", "Ga", "Ga", "Ga", "Ga", "Ga", "P", "P", "P", "P", "P", "Ga", "Ga", "Ga", "Ga", "Ga", "P", "P", "P", "P", "P", "Ga", "Ga", "Ga", "Ga", "Ga", "P", "P", "P", "P", "P", "Ga", "Ga", "Ga", "Ga", "Ti", "P", "Ga", "P", "P", "P", "Ti", "P", "Ti", "Ti", "Ti", "Ti", "Ti", "Ti", "Ti", "Si", "Si", "Si", "Ti", "Ti", "Si", "Si", "Si", "Ti", "Ti", "Ti", "Ti", "Ti", "Ti", "Ti", "Ti", "Si", "Si", "Si", "Ti", "Ti", "Si", "Si", "Si", "Ti", "Ti", "Ti", "Ti", "Ti", "Ti", "Ti", "Ti", "Si", "Si", "Si", "Ti", "Ti", "Si", "Si", "Si", "Ti", "Ti", "Ti", "Ti", "Ti", "Ti", "Ti"], "cartesian_positions_angstrom": [[-4.629, 6.066, -16.907], [0.692, 1.593, -16.584], [-2.358, 7.014, -16.533], [-3.822, 3.635, -16.15], [-1.368, 9.263, -16.13], [-1.402, 2.848, -16.102], [1.056, 8.488, -15.984], [-0.388, 5.202, -15.723], [-3.572, 10.538, -15.701], [1.846, 6.048, -15.123], [1.066, 3.269, -14.744], [-0.716, 7.398, -14.52], [-3.55, 8.11, -14.47], [-2.601, 5.055, -14.428], [-0.663, 0.945, -14.364], [-4.664, 6.07, -14.341], [-5.658, 4.018, -14.244], [-3.302, 2.242, -13.856], [-1.754, 9.419, -13.652], [-1.11, 3.256, -13.547], [1.391, 7.605, -13.187], [2.217, 4.66, -13.014], [-0.027, 5.454, -12.873], [-2.176, 6.739, -12.675], [-7.193, 3.901, -11.926], [-4.358, 4.056, -11.871], [-0.166, 7.723, -11.392], [-3.863, 7.769, -11.38], [0.196, 3.498, -11.405], [-3.889, 2.079, -10.353], [-3.764, 9.798, -10.296], [-3.982, 5.744, -10.191], [0.0, 5.695, -10.171], [0.056, 1.664, -10.132], [-1.972, 1.921, -8.909], [2.005, 5.818, -8.894], [-1.914, 9.678, -8.857], [-1.994, 5.756, -8.867], [-5.786, 5.757, -8.719], [-1.929, 7.712, -7.534], [-1.937, 3.833, -7.514], [1.907, 7.72, -7.514], [1.947, 3.897, -7.493], [-5.768, 3.826, -7.42], [-0.014, 7.704, -6.133], [-3.834, 3.847, -6.099], [-3.84, 7.713, -6.126], [-0.02, 0.0, -6.115], [0.006, 3.862, -6.134], [-3.854, 1.927, -4.769], [-3.854, 5.781, -4.769], [-3.854, 9.634, -4.769], [0.0, 1.927, -4.769], [0.0, 5.781, -4.769], [1.927, 5.781, -3.406], [-1.927, 1.927, -3.406], [-1.927, 5.781, -3.406], [-1.927, 9.634, -3.406], [-5.781, 5.781, -3.406], [1.927, 7.708, -2.044], [-1.927, 3.854, -2.044], [-1.927, 7.708, -2.044], [-5.781, 3.854, -2.044], [1.927, 3.854, -2.044], [-3.854, 7.708, -0.681], [0.0, 0.0, -0.681], [0.0, 3.854, -0.681], [0.0, 7.708, -0.681], [-3.854, 3.854, -0.681], [-3.854, 9.634, 0.681], [0.0, 1.927, 0.681], [0.0, 5.781, 0.681], [0.0, 9.634, 0.681], [-3.854, 5.781, 0.681], [-1.927, 5.781, 2.044], [-1.927, 9.634, 2.044], [-5.781, 5.781, 2.044], [1.927, 5.781, 2.044], [-1.927, 1.927, 2.044], [-1.927, 7.708, 3.406], [-5.781, 3.854, 3.406], [1.927, 3.854, 3.406], [1.927, 7.708, 3.406], [-1.927, 3.854, 3.406], [0.0, 3.854, 4.769], [0.0, 7.708, 4.769], [-3.854, 3.854, 4.769], [-3.854, 7.708, 4.769], [-3.854, 11.561, 4.769], [0.046, 5.788, 6.152], [-0.016, 9.622, 6.136], [-3.837, 5.795, 6.146], [-3.918, 9.626, 6.112], [0.024, 1.924, 6.112], [-2.011, 9.633, 7.439], [-1.892, 1.866, 7.456], [-1.882, 5.88, 7.487], [-5.772, 5.763, 7.508], [1.944, 5.822, 7.604], [-1.948, 3.857, 8.691], [-5.93, 3.822, 8.806], [-1.909, 7.804, 8.886], [-5.741, 7.667, 8.931], [1.983, 7.742, 8.992], [-3.91, 3.406, 9.882], [-0.092, 3.95, 10.099], [0.049, 8.343, 10.3], [0.019, 0.119, 10.487], [-2.784, 7.11, 11.072], [-0.72, 5.907, 11.241], [-5.383, 7.467, 11.303], [-4.286, 5.098, 11.616], [-1.357, 2.954, 12.111], [-1.983, 9.227, 12.167], [-3.649, 2.532, 12.391], [1.639, 6.338, 12.706], [-6.168, 3.891, 12.855], [-2.251, 5.134, 13.006], [0.466, 4.322, 13.022], [-1.233, 0.693, 13.023], [-0.365, 7.455, 13.053], [-4.126, 9.13, 13.209], [-4.832, 6.412, 13.73], [-2.608, 7.291, 14.269], [0.581, 1.93, 14.282], [-4.05, 3.995, 14.518], [-1.621, 3.226, 14.646], [-1.646, 9.652, 14.651], [0.775, 8.894, 14.733], [-3.74, 10.919, 15.031], [-0.662, 5.483, 15.065], [1.604, 6.415, 15.399], [-3.89, 8.325, 16.162], [1.025, 3.546, 16.138], [-0.996, 7.743, 16.189], [-0.98, 1.334, 16.186], [-5.756, 4.617, 16.252], [-3.0, 5.528, 16.236], [-3.569, 2.666, 16.85], [-1.342, 3.603, 17.26], [-2.051, 9.787, 17.272], [1.106, 7.913, 17.611], [-0.356, 5.859, 17.716], [3.511, 7.149, 17.712], [2.046, 5.098, 17.83], [-2.497, 7.079, 18.218], [0.627, 1.71, 18.209], [-4.853, 6.518, 18.613], [-2.655, 4.547, 19.258], [-5.425, 3.627, 19.257], [0.237, 3.98, 19.282], [-3.545, 9.134, 19.282], [-0.647, 8.564, 19.311], [-1.736, 1.778, 19.312], [1.546, 6.593, 19.954], [3.773, 7.547, 20.353], [-0.813, 6.036, 20.357], [-5.354, 8.023, 20.727], [0.897, 2.104, 20.832], [-2.953, 7.253, 20.857], [-4.411, 5.196, 20.944], [-1.25, 3.322, 21.31], [-1.963, 9.514, 21.304], [-3.592, 2.75, 21.733], [-1.404, 0.774, 22.318], [-0.308, 7.586, 22.349], [-6.186, 4.075, 22.388], [-2.325, 5.373, 22.399], [0.585, 4.802, 22.389], [-4.331, 9.568, 22.44]]}, "structure_relaxed_in_r2scan": {"lattice_angstrom": [[3.854, 7.707, 0.0], [-7.707, 3.854, 0.0], [-0.313, 0.677, 40.024]], "species": ["Ti", "Si", "Si", "Si", "Ti", "Ti", "Si", "Si", "Si", "Ti", "Ti", "Ti", "Ti", "Ti", "Ti", "P", "Ti", "Ti", "P", "P", "P", "P", "Ti", "P", "Ga", "Ga", "Ga", "Ga", "Ga", "P", "P", "P", "P", "P", "Ga", "Ga", "Ga", "Ga", "Ga", "P", "P", "P", "P", "P", "Ga", "Ga", "Ga", "Ga", "Ga", "P", "P", "P", "P", "P", "Ga", "Ga", "Ga", "Ga", "Ga", "P", "P", "P", "P", "P", "Ga", "Ga", "Ga", "Ga", "Ga", "P", "P", "P", "P", "P", "Ga", "Ga", "Ga", "Ga", "Ga", "P", "P", "P", "P", "P", "Ga", "Ga", "Ga", "Ga", "Ga", "P", "P", "P", "P", "P", "Ga", "Ga", "Ga", "Ga", "Ga", "P", "P", "P", "P", "P", "Ga", "Ga", "Ga", "Ga", "Ti", "P", "Ga", "P", "P", "P", "Ti", "P", "Ti", "Ti", "Ti", "Ti", "Ti", "Ti", "Ti", "Si", "Si", "Si", "Ti", "Ti", "Si", "Si", "Si", "Ti", "Ti", "Ti", "Ti", "Ti", "Ti", "Ti", "Ti", "Si", "Si", "Si", "Ti", "Ti", "Si", "Si", "Si", "Ti", "Ti", "Ti", "Ti", "Ti", "Ti", "Ti", "Ti", "Si", "Si", "Si", "Ti", "Ti", "Si", "Si", "Si", "Ti", "Ti", "Ti", "Ti", "Ti", "Ti", "Ti"], "cartesian_positions_angstrom": [[-4.617, 6.057, -16.887], [0.71, 1.525, -16.522], [-2.336, 6.976, -16.504], [-3.806, 3.603, -16.145], [-1.379, 9.251, -16.118], [-1.387, 2.842, -16.093], [1.057, 8.484, -15.998], [-0.406, 5.213, -15.74], [-3.586, 10.535, -15.733], [1.826, 6.044, -15.12], [1.053, 3.273, -14.76], [-0.702, 7.394, -14.468], [-3.558, 8.102, -14.494], [-2.59, 5.039, -14.402], [-0.681, 0.916, -14.346], [-4.678, 6.067, -14.301], [-5.663, 4.017, -14.295], [-3.284, 2.209, -13.828], [-1.755, 9.418, -13.634], [-1.104, 3.226, -13.51], [1.408, 7.572, -13.167], [2.199, 4.633, -13.035], [-0.064, 5.42, -12.89], [-2.175, 6.723, -12.649], [-7.152, 3.953, -11.947], [-4.386, 4.066, -11.893], [-0.184, 7.714, -11.414], [-3.866, 7.784, -11.4], [0.227, 3.577, -11.322], [-3.879, 2.07, -10.369], [-3.771, 9.818, -10.315], [-3.984, 5.746, -10.21], [-0.012, 5.72, -10.134], [0.064, 1.686, -10.14], [-1.969, 1.923, -8.928], [2.012, 5.827, -8.894], [-1.911, 9.675, -8.888], [-2.014, 5.757, -8.869], [-5.78, 5.76, -8.732], [-1.932, 7.715, -7.535], [-1.941, 3.832, -7.517], [1.913, 7.729, -7.511], [1.946, 3.897, -7.493], [-5.766, 3.825, -7.433], [-0.014, 7.704, -6.144], [-3.836, 3.845, -6.11], [-3.841, 7.714, -6.132], [-0.014, 0.0, -6.125], [0.001, 3.863, -6.145], [-3.854, 1.927, -4.769], [-3.854, 5.781, -4.769], [-3.854, 9.634, -4.769], [0.0, 1.927, -4.769], [0.0, 5.781, -4.769], [1.927, 5.781, -3.406], [-1.927, 1.927, -3.406], [-1.927, 5.781, -3.406], [-1.927, 9.634, -3.406], [-5.781, 5.781, -3.406], [1.927, 7.708, -2.044], [-1.927, 3.854, -2.044], [-1.927, 7.708, -2.044], [-5.781, 3.854, -2.044], [1.927, 3.854, -2.044], [-3.854, 7.708, -0.681], [0.0, 0.0, -0.681], [0.0, 3.854, -0.681], [0.0, 7.708, -0.681], [-3.854, 3.854, -0.681], [-3.854, 9.634, 0.681], [0.0, 1.927, 0.681], [0.0, 5.781, 0.681], [0.0, 9.634, 0.681], [-3.854, 5.781, 0.681], [-1.927, 5.781, 2.044], [-1.927, 9.634, 2.044], [-5.781, 5.781, 2.044], [1.927, 5.781, 2.044], [-1.927, 1.927, 2.044], [-1.927, 7.708, 3.406], [-5.781, 3.854, 3.406], [1.927, 3.854, 3.406], [1.927, 7.708, 3.406], [-1.927, 3.854, 3.406], [0.0, 3.854, 4.769], [0.0, 7.708, 4.769], [-3.854, 3.854, 4.769], [-3.854, 7.708, 4.769], [-3.854, 11.561, 4.769], [0.049, 5.784, 6.143], [-0.02, 9.62, 6.137], [-3.838, 5.797, 6.148], [-3.915, 9.624, 6.116], [0.036, 1.927, 6.111], [-2.015, 9.6, 7.45], [-1.887, 1.867, 7.441], [-1.875, 5.868, 7.481], [-5.767, 5.762, 7.52], [1.937, 5.82, 7.598], [-1.969, 3.85, 8.682], [-5.918, 3.803, 8.8], [-1.868, 7.766, 8.89], [-5.776, 7.677, 8.951], [2.0, 7.748, 8.98], [-3.91, 3.389, 9.89], [-0.128, 3.942, 10.11], [0.097, 8.321, 10.316], [0.035, 0.121, 10.481], [-2.794, 7.144, 11.112], [-0.73, 5.909, 11.247], [-5.372, 7.473, 11.321], [-4.311, 5.121, 11.574], [-1.342, 2.938, 12.091], [-1.994, 9.244, 12.149], [-3.648, 2.522, 12.386], [1.629, 6.32, 12.716], [-6.156, 3.906, 12.858], [-2.277, 5.107, 12.966], [0.467, 4.309, 13.056], [-1.216, 0.678, 13.016], [-0.397, 7.457, 13.032], [-4.133, 9.118, 13.248], [-4.826, 6.374, 13.71], [-2.611, 7.263, 14.284], [0.587, 1.91, 14.31], [-4.049, 3.974, 14.544], [-1.617, 3.208, 14.634], [-1.645, 9.629, 14.63], [0.776, 8.881, 14.723], [-3.739, 10.932, 15.008], [-0.693, 5.486, 15.06], [1.593, 6.393, 15.389], [-3.9, 8.348, 16.152], [1.009, 3.554, 16.137], [-0.982, 7.74, 16.184], [-0.987, 1.319, 16.184], [-5.766, 4.59, 16.276], [-3.007, 5.515, 16.252], [-3.564, 2.635, 16.845], [-1.349, 3.591, 17.277], [-2.049, 9.775, 17.28], [1.108, 7.896, 17.624], [-0.374, 5.854, 17.719], [3.521, 7.151, 17.714], [2.034, 5.122, 17.803], [-2.504, 7.096, 18.203], [0.616, 1.725, 18.201], [-4.871, 6.567, 18.608], [-2.669, 4.567, 19.248], [-5.439, 3.648, 19.241], [0.247, 3.999, 19.277], [-3.569, 9.139, 19.279], [-0.653, 8.565, 19.315], [-1.739, 1.781, 19.314], [1.543, 6.572, 19.954], [3.768, 7.554, 20.36], [-0.824, 6.037, 20.369], [-5.358, 8.017, 20.761], [0.862, 2.128, 20.831], [-2.946, 7.286, 20.852], [-4.434, 5.246, 20.915], [-1.272, 3.362, 21.287], [-1.978, 9.551, 21.278], [-3.615, 2.798, 21.705], [-1.421, 0.829, 22.286], [-0.323, 7.62, 22.329], [-6.18, 4.111, 22.379], [-2.367, 5.396, 22.397], [0.572, 4.806, 22.406], [-4.333, 9.587, 22.427]]}}], "notes_on_the_results": {"notes": ["in cells 1, 2 and 3 the two interfaces together are rich in the semiconductor's anions, as the search could choose among a face's endings and add atoms; a real contact with fewer to draw on could have another barrier", "the chemical potentials given are in the middle of the range that the two crystals allow; the search could add or remove atoms at those, as if from a reservoir, and the interface energy includes what that gained; had the two crystals been their only source, with pure elements left over, the same cells would give about 1.3 J/m², or less if those elements reacted in turn", "in all of its cells the two crystals have mixed, so the interface isn't abrupt: the barrier there is that of the mixed layer found, and not of the contact's own crystal and face, and the interface energy includes the heat of that reaction, as far as this thin cell and short search let it go"]}, "run_times": ["structure search with the learned potential PET-MAD, 3 runs (130 to 270 atoms): 710 to 1,322 s each on 16 vCPUs (AMD EPYC).", "r²SCAN relaxation in our DFT code (270 atoms): 165 s on 60 vCPUs (AMD EPYC).", "r²SCAN single point in our DFT code (270 atoms): 723 s on 60 vCPUs (AMD EPYC).", "r²SCAN relaxation in our DFT code, 2 runs (130 to 170 atoms): 138 to 196 s each on 16 vCPUs (AMD EPYC, Intel Xeon).", "r²SCAN single point in our DFT code, 2 runs (130 to 170 atoms): 189 to 275 s each on 16 vCPUs (Intel Xeon)."]}